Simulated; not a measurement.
{"formula": "Sr2CrO4", "space_group": "Pna2_1", "property": "orbital make-up of the electronic states", "method": {"name": "r²SCAN+U (U = 1 eV on Cr), with Löwdin's projections of the states", "program": "our DFT code", "known_error": "In our tests on eleven compounds of Cr to Ni, VASP's U, which acts on other orbitals than our DFT code's, gave the d states 1 to 9 points more of the valence edge, in one made the lowest empty state another band's, and moved the d states' centre up by up to 0.4 eV and the anion's p down by up to 0.6 in the five where those were compared, while another choice of orbitals often changes a share by 10 to 60% of itself."}, "notes": ["Our DFT code projects the states on free atoms' orbitals, made orthogonal by Löwdin's method, and our own script averages over energy, so counts and shares are approximate.", "A shell's centre is the mean energy of the middle 80% of its filled states, over all its element's atoms, and its marks are the means around their 10% and 90% points. Its count includes its share of the bonds, so a formally empty shell has one too.", "What a shell has below the lowest energy that is counted, as in the 2s bands of N, O and F, is left out, so its count can be short.", "Energies are from the valence-band top, and states are counted down to −12 eV. A shell may have gaps between its marks, so its centre is a mean and needn't be a level. Weight in a distant band can pull a mark far out, and the centre too.", "The U lowers the filled states of the shell that it acts on and raises the empty ones, so these figures depend on its size.", "The shares of the highest filled and the lowest empty state are means over any states that are degenerate with them. Those within 0.3 eV can differ, since a flatter band nearby can outweigh that state.", "The rest of the states lies in shells that aren't named, such as most elements' outer s, or in no orbital, as between the atoms. Most metals' empty p shells aren't projected on, so their neighbours' counts and shares take in part of that weight.", "The empty d shell of Sr is projected on for the shares, and not for the counts.", "The d shell of Sr is wide enough to take in part of the neighbours' states, so its weight in the filled states can be too high.", "The remaining notes are on the crystal's structure and ground state.", "In our tests on oxides, the gap in r²SCAN with a U missed measured ones by 0.5 eV on average, and was about as often too wide as too narrow.", "r²SCAN+U can choose the wrong magnetic order, or give one to a crystal that really has none."], "caution": "The crystal's structure or ground state is in some doubt; see the notes after the results.", "structure": {"cell": {"a": 14.157, "b": 5.809, "c": 10.014}, "sites": [["Sr", "4a", 0.0477, 0.2282, 0], ["Sr", "4a", 0.1199, 0.1908, 0.3641], ["Sr", "4a", 0.1301, 0.7219, 0.7755], ["Sr", "4a", 0.2048, 0.6903, 0.1389], ["Cr", "4a", 0.0245, 0.2755, 0.65], ["Cr", "4a", 0.2286, 0.6954, 0.4917], ["O", "4a", 0.0129, 0.054, 0.7671], ["O", "4a", 0.0302, 0.475, 0.22], ["O", "4a", 0.0453, 0.7798, 0.0056], ["O", "4a", 0.1225, 0.8422, 0.5258], ["O", "4a", 0.1386, 0.3634, 0.5996], ["O", "4a", 0.1997, 0.14, 0.135], ["O", "4a", 0.2061, 0.445, 0.9295], ["O", "4a", 0.2558, -0.0007, 0.8579]], "relaxed_in": "r²SCAN+U (U = 1 eV on Cr)", "starting_structure": "a measured one from the Crystallography Open Database"}, "values": {"filled_shells": {"Cr 3d": {"electrons_per_atom": 4.0, "centre_eV": -3.67, "lower_mark_eV": -5.2, "upper_mark_eV": -0.2}, "O 2p": {"electrons_per_atom": 5.1, "centre_eV": -3.5, "lower_mark_eV": -4.9, "upper_mark_eV": -1.9}}, "shares_within_0.3_eV_of_the_valence_band_top_percent": {"Cr 3d": 50, "O 2p": 42, "Sr 4d": 4, "the rest": 4}, "shares_within_0.3_eV_of_the_conduction_band_bottom_percent": {"Cr 3d": 57, "O 2p": 29, "Sr 4d": 7, "the rest": 7}, "shares_of_the_highest_filled_state_percent": {"Cr 3d": 49, "O 2p": 44, "Sr 4d": 4, "the rest": 4}, "shares_of_the_lowest_empty_state_percent": {"Cr 3d": 56, "O 2p": 29, "Sr 4d": 8, "the rest": 7}}, "ground_state": {"method": "r²SCAN+U", "program": "our DFT code", "energy_above_hull_meV_per_atom": 0, "magnetic_order": "antiferromagnetic", "kind_of_order_is_decided_in_this_method": false}, "notes_on_the_results": {"notes": ["The remaining notes are on the crystal's structure and ground state.", "The magnetic order is undecided, since the lowest states are too close to rank with confidence.", "The electrons with a U may settle in several states, and this is the lowest that a search found in this cell."]}, "run_times": {"this_property": ["Our DFT code, r²SCAN+U single point with density of states, 2 runs (56 atoms, 45 k-points, 240-point k-mesh for the density of states, spin-polarised): 21 to 23 min each on 16 vCPUs (AMD EPYC).", "Of these, the runs added for the analysis of the shells (methods run: r²SCAN+U) used 6.2 vCPU-hours.", "Of these, the runs added for the analysis of the band edges (methods run: r²SCAN+U) used 5.7 vCPU-hours.", "A calculation may also rest on runs that weren't added for it."]}}